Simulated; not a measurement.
{"formula": "KTcBrCl6", "space_group": "C2", "property": "Bader charges", "method": {"name": "r²SCAN+rVV10, with Bader's analysis of the density", "program": "our DFT code", "known_error": "In our tests on over 100 crystals, our DFT code's and VASP's mean charges of an element differed by 0.01 e in the median, and by about 0.3 e at most, in perchlorates, where our DFT code's match a calculation with all the electrons."}, "notes": ["Sites are numbered by element in the order of the structure's list, and are given only where an element's atoms differ by 0.05 e or more.", "A Bader charge is not an oxidation state: in a salt it's usually smaller, and in an alloy it also counts how the atoms share the space.", "Our own script averages the atoms' charges, and gives any maximum of the density on a bond between two like atoms of a non-metal or metalloid to those atoms.", "The remaining notes are on the crystal's structure and ground state.", "Without a U, the gap in r²SCAN+rVV10 of a compound with moments on an open d shell can be several times too narrow.", "r²SCAN+rVV10 can choose the wrong magnetic order, or give one to a crystal that really has none."], "caution": "The crystal's structure or ground state is in some doubt; see the notes after the results.", "structure": {"cell": {"a": 7.74, "b": 13.142, "c": 5.919, "beta": 116.23}, "sites": [["K", "2a", 0, 0, 0], ["Tc", "2a", 0, 0.6587, 0], ["Br", "2b", 0, 0.293, 0.5], ["Cl", "4c", 0.1557, 0.7974, 0.3067], ["Cl", "4c", 0.1826, 0.5383, 0.2887], ["Cl", "4c", 0.2326, 0.6787, 0.8559]], "relaxed_in": "r²SCAN+rVV10", "starting_structure": "a calculated one from the Alexandria database"}, "values": {"mean_charges_e": {"K": 0.89, "Tc": 1.7, "Br": 0.2, "Cl": -0.46}, "charges_of_unlike_sites_e": {"Cl1": -0.38, "Cl2": -0.5, "Cl3": -0.52}, "mean_basin_volumes_Å3": {"K": 22.9, "Tc": 12.6, "Br": 33.9, "Cl": 30.6}}, "ground_state": {"method": "r²SCAN+rVV10", "program": "our DFT code", "energy_above_hull_meV_per_atom": 72, "magnetic_order": "antiferromagnetic"}, "notes_on_the_results": {"notes": ["The basins leave out 6% of the cell, where the density is under 0.001 electrons per bohr³.", "The remaining notes are on the crystal's structure and ground state.", "Started from a learned potential's guess instead, DFT relaxes the crystal into another form, with space group C2 and 31.49 Å³ per atom, which is 6 meV per atom lower, and which the energy above the hull doesn't count."]}, "run_times": {"this_property": ["Our DFT code, r²SCAN+rVV10 single point with Bader charges (18 atoms, 81 k-points, spin-polarised): 58 s on 16 vCPUs (Intel Xeon)."]}}